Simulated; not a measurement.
{"property": "core-level binding energies and their shifts (XPS)", "surface": "hydroxylated monoclinic HfO₂(001), with 7.6 bridging OH per nm²", "species": "What this step leaves on the surface.", "step": "First ligand exchange, on hydroxylated monoclinic HfO₂(001), with 7.6 bridging OH per nm²: Hf(NMe₂)₄ binds at O–H and loses NMe₂ as HNMe₂", "equation": "O–H* + Hf(NMe₂)₄ → O–Hf(NMe₂)₃* + HNMe₂", "notation": "A star marks what is bound to the surface. NMe₂ is dimethylamido.", "molecules": ["Hf(NMe₂)₄, tetrakis(dimethylamido)hafnium (TDMAH)", "HNMe₂, dimethylamine"], "structure_from": "r²SCAN+rVV10 in our DFT code relaxed it, after a search with a learned potential. In that functional the step's energy is -2.88 eV, where a negative one is downhill. That doesn't show that the step occurs, and the product may have lower forms.", "series": ["Core levels after a step on several surfaces: Hf(NMe₂)₄ binds at X–H and loses NMe₂ as HNMe₂, changing the surface", "Core levels after a step on hydroxylated monoclinic HfO₂(001), with 7.6 bridging OH per nm²: M(NMe₂)₄ binds at O–H and loses NMe₂ as HNMe₂, changing the central atom M", "Core levels after a step on hydroxylated monoclinic HfO₂(001), with 7.6 bridging OH per nm²: HfL₄ binds at O–H and loses L as HL, changing the ligand L", "Core levels after a step on hydroxylated monoclinic HfO₂(001), with 7.6 bridging OH per nm²: Hf(NMe₂)₄ loses one NMe₂ after another, the first as it arrives from the gas, changing the number of ligands already lost"], "slab": "The slab was cut from the bulk crystal, with 4 trilayers, of which the lowest is held. Water was split on it, at places that were sought with the learned potential PET-MAD and ranked in r²SCAN+rVV10. Its back has the same ending, which is held too. Here its cell has 72 O, 33 Hf, 33 H, 6 C and 3 N in all, on 1.06 nm², which makes 0.95 of the added species per nm².", "definition": "A binding energy is the energy that takes one electron out of that atom's core shell, with the other electrons relaxed and the nuclei held, as in the main line of an X-ray photoelectron spectrum (XPS). It counts from the clean face's vacuum level, with the substrate's own lines held where they are on the clean face, as spectra are aligned in practice. A measured spectrum counts from the sample's Fermi level, and so lies several eV lower, so it's the distances between the lines here, the substrate's included, that compare with one. A shift is this line less the other, so that a positive one is a higher binding energy. Its initial-state part is the change in the depth of the shell's Kohn–Sham level without a hole, and its final-state part is the rest, which is negative where the hole is better screened. Satellites, multiplets and vibrations are left out.", "method": "Plane-wave PAW DFT in VASP 6.6.1, in r²SCAN, HSE06 and PBEsol, all on that one structure, with a cutoff of 450 eV, real-space projectors, Gaussian smearing of 0.05 eV, the Γ point, and the Coulomb kernel cut off across the vacuum. The PAW files are O, Hf_sv_GW, H, C and N_GW. Each energy is the difference of two self-consistent total energies, with and without the hole (ΔSCF). The hole is spherical and has no spin, and the rest of the core is frozen. The runs have no spin. The electron leaves the slab. Our own classical correction turns the thin slab, with a hole in every cell, into a thick solid with one hole. It treats the hole as a charge in a layered dielectric (after Komsa and Pasquarello, Phys. Rev. Lett. 110, 095505, 2013), whose permittivity is the slab's own answer to a field in r²SCAN. With a hole the bands' fillings are held, with few or no empty bands, so VASP's warnings of too few bands and of their order are expected. The energy is minimised until a step gains under 3 meV, or for at most 16 steps (twice, if those still gain over 30), in PBEsol from the ground state's orbitals, and then in each other functional from the last one's. That aims at the state which grows out of the ground state, though where the hole pulls an empty level down, electrons can drift into it. Charges are Bader's, from critic2, and count the hole's own. They're only a rough guide to a shift, since a hole makes its atom's basin swell, and the border between two atoms of one element moves easily. So a species' gain of Bader electrons overstates what the hole draws from the slab, most of all where its atom is bonded to the surface. A bond here is a distance within about 0.4 Å of the sum of two covalent radii.", "scale": "The calculation gives only differences, so each functional is made to match one measured line of each element, which no shift depends on: Hf 4f7/2 at 14.2 eV from the Fermi level in hafnium (as given by the X-Ray Data Booklet), with HSE06 made to match r²SCAN on HfCl4 gas instead; N 1s at 405.52 eV in NH3 gas (as given by Jana and Herbert, 2023); C 1s at 290.84 eV in CH4 gas (as given by Wang and Chong, 2025); O 1s at 539.9 eV in H2O gas (as given by Ozaki et al., 2016). ", "known_errors": "Our lab check was on OH, water and small molecules on oxides, half of them on TiO₂. r²SCAN missed 14 measured shifts between two lines of one element in one sample by 0.30 eV on average, or 11% of their mean size (HSE06 by 0.31 eV and PBEsol by 0.29 eV), and by 1.1 at most, and had the right sign in 14 of the 14 of 0.2 eV or more. It missed 4 distances between lines of unlike elements by 0.34 eV on average, or 0.16% (HSE06 by 0.26 eV and PBEsol by 0.53 eV), and by 0.5 at most. That met our own marks. It had no case like this one, with such a species on this sort of substrate, so these values' errors may be larger. A transition metal's own line in a compound is less sure: r²SCAN missed 6 measured shifts of Ti, Cr, Fe and Co between gases by 0.45 eV on average, or 18% (HSE06 by 0.30 eV). The scale of Hf is set in a metallic crystal, and carries over to other materials less well. On such scales r²SCAN's binding energies of gases were off from measurements by -0.1 to +0.1 eV for Sn, -1.2 to -0.3 eV for Ti, -1.1 to -0.3 eV for Cr, +0.3 to +0.4 eV for Fe and +0.2 to +0.9 eV for Co (at most 0.3%), and no other element was tested. A distance between such a line and another element's has that error too, and shifts between like compounds should be surer. On the molecules by which we chose the PAW files, r²SCAN's shifts differed on average from those of all-electron PySCF, whose whole core relaxes, by 0.04 eV for Hf (2%; 3 molecules; 0.25 eV in the final-state part alone), 0.04 eV for N (1%; 8 molecules; 0.02 eV in the final-state part alone), 0.05 eV for C (1%; 10 molecules; 0.03 eV in the final-state part alone) and 0.03 eV for O (2%; 8 molecules; 0.05 eV in the final-state part alone). In tests on a few insulators and semiconductors, a line moved by 0.03 eV on average and 0.16 at most with the holes twice as far apart, at the same coverage (21 holes, in PBEsol); by 0.03 eV on average and 0.10 at most with a thicker slab (9 holes, in PBEsol); by 0.01 eV on average and 0.08 at most with a finer k-mesh (15 holes, in PBEsol); by 0.03 eV on average and 0.13 at most with a cutoff of 600 eV and exact projectors (9 holes, in r²SCAN). Between our thin slabs of one compound, the distance of the substrate's own lines from each other varies by up to about 0.4 eV (0.7 in SrTiO₃). No shift of a surface species from a free molecule was checked against measurements, and such a one also has the error of the face's vacuum level. The lines are for this coverage, and include the field of the species in the other cells. In three PBEsol tests outside metals, a quarter of the coverage moved a line by 0.14 to 0.37 eV, or 14 to 27% of the species' change to the vacuum level. A line also depends on its structure: bonds 0.02 Å shorter moved one molecule's Hf 4f by 0.22 eV.", "substrate": {"about": "Its own lines are of a hole on one atom near the clean slab's middle, which is only 5 Å under its outermost atoms, moved by their initial-state shifts to the mean of that element's atoms there.", "binding_energy_eV": {"Hf 4f7/2": {"r²SCAN": 21.39, "HSE06": 21.39, "PBEsol": 21.0}, "O 1s": {"r²SCAN": 535.3, "HSE06": 535.31, "PBEsol": 535.4}}, "standard_deviation_of_those_atoms'_levels_in_r²SCAN_eV": {"Hf": 0.03, "O": 0.16}, "electronic_permittivity_in_the_slab's_middle_in_r²SCAN": 4.3, "change_of_the_vacuum_level_from_the_clean_face's_in_r²SCAN_eV": -0.42}, "lines": [{"line": "Hf 4f7/2", "atom": "Hf1", "which_is": "Hf in C6H18HfN3, bonded to 3 N, and to 3 O of the surface", "atoms_like_it_with_itself": 1, "bond_lengths_ang": {"N": [2.06, 2.07, 2.18], "surface O": [2.16, 2.2, 2.22]}, "height_over_the_clean_face's_outermost_heavy_atom_ang": 1.2, "binding_energy_eV": {"r²SCAN": 20.58, "HSE06": 20.57, "PBEsol": 20.23}, "shifts": [{"from": "the substrate's own line", "eV": {"r²SCAN": -0.81, "HSE06": -0.82, "PBEsol": -0.78}, "initial-state_part_in_r²SCAN_eV": -0.87, "final-state_part_in_r²SCAN_eV": 0.06}, {"from": "free Hf(NMe2)4's Hf bonded to 4 N", "eV": {"r²SCAN": 0.38, "HSE06": 0.38, "PBEsol": 0.31}, "initial-state_part_in_r²SCAN_eV": 1.24, "final-state_part_in_r²SCAN_eV": -0.86}], "in_r²SCAN": {"bader_charge_without_and_with_the_hole_e": [2.51, 2.56], "species'_gain_of_bader_electrons_with_the_hole": 0.3, "correction_for_the_hole's_images_already_included_eV": 3.5}}, {"line": "N 1s", "atom": "N2", "which_is": "N in C6H18HfN3, bonded to 2 C and Hf, and to Hf of the surface", "atoms_like_it_with_itself": 1, "bond_lengths_ang": {"C": [1.47, 1.48], "Hf": [2.18], "surface Hf": [2.44]}, "height_over_the_clean_face's_outermost_heavy_atom_ang": 1.3, "binding_energy_eV": {"r²SCAN": 402.95, "HSE06": 403.07, "PBEsol": 403.09}, "shifts": [{"from": "free Hf(NMe2)4's N bonded to 2 C and Hf", "eV": {"r²SCAN": -0.01, "HSE06": 0.06, "PBEsol": -0.04}, "initial-state_part_in_r²SCAN_eV": 0.98, "final-state_part_in_r²SCAN_eV": -0.99}], "in_r²SCAN": {"bader_charge_without_and_with_the_hole_e": [-1.29, -1.21], "species'_gain_of_bader_electrons_with_the_hole": 0.2, "correction_for_the_hole's_images_already_included_eV": 3.46}}, {"line": "C 1s", "atom": "C3", "which_is": "C in C6H18HfN3, bonded to 3 H and N", "atoms_like_it_with_itself": 6, "bond_lengths_ang": {"H": [1.09, 1.1, 1.1], "N": [1.45]}, "height_over_the_clean_face's_outermost_heavy_atom_ang": 4.0, "binding_energy_eV": {"r²SCAN": 290.45, "HSE06": 290.48, "PBEsol": 290.42}, "shifts": [{"from": "free Hf(NMe2)4's C bonded to 3 H and N (the mean of 8 such atoms, at 290.92 eV in r²SCAN, which lie from 290.85 to 290.98)", "eV": {"r²SCAN": -0.46, "HSE06": -0.46, "PBEsol": -0.47}, "initial-state_part_in_r²SCAN_eV": 0.45, "final-state_part_in_r²SCAN_eV": -0.91}], "in_r²SCAN": {"bader_charge_without_and_with_the_hole_e": [0.39, -0.75], "species'_gain_of_bader_electrons_with_the_hole": 0.15, "range_of_the_like_atoms'_initial-state_shifts_from_this_one_eV": [-0.18, 0.28], "correction_for_the_hole's_images_already_included_eV": 3.82}}, {"line": "N 1s", "atom": "N4", "which_is": "N in C6H18HfN3, bonded to 2 C and Hf", "atoms_like_it_with_itself": 2, "bond_lengths_ang": {"C": [1.44, 1.45], "Hf": [2.07]}, "height_over_the_clean_face's_outermost_heavy_atom_ang": 2.6, "binding_energy_eV": {"r²SCAN": 402.43, "HSE06": 402.48, "PBEsol": 402.59}, "shifts": [{"from": "free Hf(NMe2)4's N bonded to 2 C and Hf", "eV": {"r²SCAN": -0.53, "HSE06": -0.53, "PBEsol": -0.54}, "initial-state_part_in_r²SCAN_eV": 0.35, "final-state_part_in_r²SCAN_eV": -0.88}], "in_r²SCAN": {"bader_charge_without_and_with_the_hole_e": [-1.29, -1.2], "species'_gain_of_bader_electrons_with_the_hole": 0.17, "range_of_the_like_atoms'_initial-state_shifts_from_this_one_eV": [0.0, 0.06], "correction_for_the_hole's_images_already_included_eV": 3.63}}, {"line": "O 1s", "atom": "O5", "which_is": "surface O bonded to H and 2 Hf, and to Hf of the species", "atoms_like_it_with_itself": 1, "bond_lengths_ang": {"H": [0.96], "Hf": [2.15, 2.39], "species Hf": [2.2]}, "height_over_the_clean_face's_outermost_heavy_atom_ang": 0.1, "binding_energy_eV": {"r²SCAN": 537.17, "HSE06": 537.19, "PBEsol": 537.13}, "shifts": [{"from": "the substrate's own line", "eV": {"r²SCAN": 1.87, "HSE06": 1.88, "PBEsol": 1.73}, "initial-state_part_in_r²SCAN_eV": 0.96, "final-state_part_in_r²SCAN_eV": 0.91}], "in_r²SCAN": {"bader_charge_without_and_with_the_hole_e": [-1.35, -0.87], "correction_for_the_hole's_images_already_included_eV": 3.28}}, {"line": "Hf 4f7/2", "atom": "Hf6", "which_is": "surface Hf bonded to 6 O, and to N of the species", "atoms_like_it_with_itself": 1, "bond_lengths_ang": {"O": [2.01, 2.07, 2.14, 2.15, 2.18, 2.44], "species N": [2.44]}, "height_over_the_clean_face's_outermost_heavy_atom_ang": -0.9, "binding_energy_eV": {"r²SCAN": 21.34, "HSE06": 21.36, "PBEsol": 20.95}, "shifts": [{"from": "the substrate's own line", "eV": {"r²SCAN": -0.05, "HSE06": -0.03, "PBEsol": -0.05}, "initial-state_part_in_r²SCAN_eV": -0.11, "final-state_part_in_r²SCAN_eV": 0.06}], "in_r²SCAN": {"bader_charge_without_and_with_the_hole_e": [2.64, 2.75], "correction_for_the_hole's_images_already_included_eV": 3.21}}, {"line": "O 1s", "atom": "O7", "which_is": "surface O bonded to 2 Hf, and to Hf of the species", "atoms_like_it_with_itself": 2, "bond_lengths_ang": {"Hf": [2.03, 2.15], "species Hf": [2.16]}, "height_over_the_clean_face's_outermost_heavy_atom_ang": -0.6, "binding_energy_eV": {"r²SCAN": 534.88, "HSE06": 534.88, "PBEsol": 534.98}, "shifts": [{"from": "the substrate's own line", "eV": {"r²SCAN": -0.42, "HSE06": -0.43, "PBEsol": -0.43}, "initial-state_part_in_r²SCAN_eV": -0.44, "final-state_part_in_r²SCAN_eV": 0.02}], "in_r²SCAN": {"bader_charge_without_and_with_the_hole_e": [-1.32, -0.8], "range_of_the_like_atoms'_initial-state_shifts_from_this_one_eV": [0.0, 0.29], "correction_for_the_hole's_images_already_included_eV": 3.26}}], "agreement_of_the_functionals": {"shifts_whose_sign_they_agree_on": 6, "shifts_whose_sign_they_disagree_on": 0, "other_shifts_within_0.1_eV_of_zero_in_one_or_more": 2, "their_mean_span": "0.06 eV, or 10% of the shifts' mean size"}, "clean_face's_top_atoms'_binding_energies_in_r²SCAN_eV": ["O bonded to H and 2 Hf, 0.0 Å deep: 536.45", "Hf bonded to 6 O, 1.2 Å deep: 21.38", "Hf bonded to 7 O, 1.5 Å deep: 21.54", "O bonded to 2 Hf, 0.3 Å deep: 534.67", "O bonded to 3 Hf, 1.7 Å deep: 535.20", "O bonded to 4 Hf, 2.8 Å deep: 535.68", "O bonded to H and 2 Hf, 0.7 Å deep: 536.60"], "structure": {"about": "In Å, with z along the outward normal. The atoms with lines are numbered, and the rest of the species and the slab's nearest atoms follow.", "cell_ang": [[10.179, 0.0, 0.0], [0.0, 10.368, 0.0], [0.0, 0.0, 26.0]], "atoms": ["Hf1 0.00 0.00 0.00", "N2 -1.97 0.93 0.14", "C3 0.69 1.02 2.77", "N4 1.16 0.99 1.40", "O5 1.58 -1.04 -1.12", "Hf6 -2.71 0.45 -2.13", "O7 -0.94 -0.72 -1.80", "C -1.84 2.34 0.54", "C -2.87 0.32 1.15", "H -2.83 2.77 0.75", "H -1.27 2.44 1.48", "H -1.32 2.94 -0.21", "H -2.55 0.61 2.16", "H -2.85 -0.76 1.11", "H -3.90 0.67 0.99", "C 2.38 1.75 1.28", "H 2.80 1.69 0.27", "H 3.16 1.39 1.97", "H 2.23 2.82 1.52", "H -0.22 0.42 2.89", "H 1.43 0.62 3.48", "H 0.46 2.05 3.10", "C 0.72 -2.22 2.06", "N -0.24 -1.74 1.08", "C -1.19 -2.80 0.78", "H 1.47 -1.46 2.27", "H 0.23 -2.50 3.01", "H 1.23 -3.13 1.69", "H -1.76 -2.57 -0.12", "H -0.67 -3.75 0.59", "H -1.90 -2.97 1.60", "H 2.07 -1.78 -0.74", "H -3.12 3.47 -0.72", "H -3.35 -1.86 -0.61", "O -4.31 1.49 -1.48", "Hf 0.17 -2.18 -2.68", "O -1.54 1.98 -2.87", "O -3.72 -1.15 -1.14", "Hf 2.34 0.46 -2.47", "O -3.33 -0.96 -3.67", "H 1.99 3.48 -0.69", "O 0.90 1.44 -1.43", "O -0.97 4.64 -1.86", "O -3.83 1.56 -3.99", "H -0.35 5.25 -1.41", "O -3.65 4.07 -1.25", "O 1.73 -1.00 -3.74", "O 0.99 -3.60 -1.47", "O 4.12 -0.49 -1.95", "H 4.76 0.18 -1.58", "O -1.52 -3.25 -2.98", "O -0.58 -1.45 -4.58", "Hf 0.21 3.00 -2.67", "O -4.15 -3.66 -1.48", "O 1.44 4.06 -1.22"]}, "run_times": ["the ground state of a slab in VASP, in PBEsol and then r²SCAN and then HSE06, with its answer to a field (147 atoms): 2,295 s on 16 vCPUs (AMD EPYC).", "a core hole of a slab in VASP, in PBEsol and then r²SCAN and then HSE06, 7 runs (147 atoms): 1,451 to 2,389 s each on 16 vCPUs (AMD EPYC, Intel Xeon)."]}